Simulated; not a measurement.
{"formula": "Cs2PuI2Br4", "space_group": "C2/m", "property": "altermagnetism and spin splitting", "method": {"name": "r²SCAN+U (U = 1 eV on Pu)", "program": "dft", "known_error": "Its classing of a given order agreed with a second analysis for all 137 antiferromagnets in our tests, so it is as sure as the calculated order and structure."}, "notes": ["In the calculated order, spins are opposed in all of the Pu–Pu pairs at 8.06 Å and in none at 8.10 Å. The real crystal's pattern can be another.", "The values leave out spin–orbit coupling.", "The remaining notes are on the crystal's structure and ground state.", "The moments on plutonium are the spins alone, without the orbital moment, which opposes the spin and is usually as large or larger. The real moments on plutonium, and their order, may be quite different, or they may vanish.", "An order of f orbitals can distort a crystal far more here than it really does.", "r²SCAN+U can choose the wrong magnetic order, or give one to a crystal that really has none."], "values": {"is_altermagnet": false, "largest_spin_moment_within_a_sphere_μB": 4.1}, "structure": {"cell": {"a": 13.942, "b": 8.097, "c": 8.16, "beta": 124.23}, "sites": [["Cs", "4i", 0.2456, 0, 0.732], ["Pu", "2a", 0, 0, 0], ["I", "4i", 0.2606, 0, 0.2395], ["Br", "8j", 0.0128, 0.2377, 0.2542]], "relaxed_in": "r²SCAN+U (U = 1 eV on Pu)", "starting_structure": "a calculated one from the Alexandria database"}, "ground_state": {"method": "r²SCAN+U", "program": "dft", "energy_above_hull_meV_per_atom": 31, "magnetic_order": "antiferromagnetic"}, "notes_on_the_results": {"notes": ["It isn't an altermagnet, since a translation takes one spin's atoms to the other's, which makes the two spins' bands the same at every k-point. None of the orders that were searched is one.", "The remaining notes are on the crystal's structure and ground state.", "The crystal's relaxation began in space group I4/mmm with 9 atoms in the primitive cell, and didn't keep that symmetry."]}}